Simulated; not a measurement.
{"material": "amorphous SiO₂/largely crystalline HfO₂ with an oxide layer of 50% Tc and 50% Y, at 3.6×10¹⁴ cations/cm²", "family": "thinner and thicker dipole layers between amorphous silica and largely crystalline hafnia", "design": {"dopant": "Tc", "codopant": "Y", "share": 50, "cations": 4}, "added_cations_1e14_per_cm2": {"Tc": 1.81, "Y": 1.81}, "method": "Learned potentials made this structure. NEP89 quenched the two films, and PET-MAD relaxed them, and then, with every mass set to 25 u, melted the middle of the stack at 5000 K, held it at 3200 K for 4.5 ps, cooled it to 1400 K in 9 ps and then to 100 K, and relaxed it. r²SCAN at 500 eV (PAW, Γ point, dipole correction) then relaxed it for up to 12 steps, towards 0.12 eV/Å. Atoms tagged 0 stayed where the potentials put them, and those tagged 2 moved as one body. The undoped stacks' and crystalline oxides' values were calculated beforehand in the DFT code, with the same PAW files. A threshold shift is the vacuum step of a blank, which is the same stack with a layer of HfO₂, less this stack's. In trials with Tc alone, at eight cations a cell, no chain of bonds joined the silica to the hafnia in 8 of 11 cells. The shift of such a cell is that of two separate faces with the oxide between them, and not of a bonded gate stack. The blank's layer has as many cations as this one. What HSE06 adds to the blank is taken from a blank with eight. No cell was tested for whether bonds still join the silica to the hafnia.", "check_against_measurements": "At this dose the method failed its check. With La, Al and Y, mean shifts from the blank were 0.165 V off, where predicting no shift gives 0.166, though the three came out in the measured order. From the stack with no layer, which wasn't the check's zero, they were 0.05 V off. The measured values were interpolated or scaled from other doses, and the other elements and quantities are unchecked at this one. No measured shift was compared for Tc. Measured with Y alone, in other stacks: −0.14 V for 0.1 nm of its oxide, and −0.22 V for 0.7 nm (Zheng et al., IEEE Transactions on Electron Devices, 2022).", "limits": "There is no silicon channel, gate metal or fixed charge, and the layer was put at the interface by hand. The potentials have no explicit long-range electrostatics. PET-MAD's energies favour large dipoles more than r²SCAN's do, so it probably exaggerates differences between layers. The slab's free faces can set its gap. The melt's height is fixed by an assumed volume for each oxide, which the added thickness mostly repeats.", "note": "This is one small glass. Its step scatters from glass to glass by 0.6 to 1.2 V, depending on the layer, so only the mean of many is a prediction. A state's shares are as the DFT code divides it among the atoms, and another division would give other shares.", "zero_of_the_shifts": "The blank only adds HfO₂ to HfO₂, which should shift nothing, yet its vacuum step lies 0.21 ± 0.05 V from that of the stack with no layer, for an unknown cause. So the zero of these shifts is unsure by about that much, and those from the blank were mostly more negative than the measured ones.", "threshold_shift_of_all_cells_V": {"mean": -0.266, "standard_error": 0.083, "cells": 114, "mean_from_the_stack_with_no_layer": -0.044}, "left_out_of_the_mean_because": "the gap was under 0.2 eV", "r2SCAN": {"vacuum_step_hafnia_less_silica_eV": -2.822, "slab_gap_eV": 0.081, "highest_filled_state_shares": {"Si": 0.04, "O": 0.95, "Hf": 0.0, "Y": 0.01, "Tc": 0.0}, "lowest_empty_state_shares": {"Si": 0.0, "O": 0.47, "Hf": 0.04, "Y": 0.0, "Tc": 0.49}, "threshold_shift_V": 1.236, "largest_force_left_eV_per_angstrom": 0.087, "dopants": {"Tc": {"effective_coordination_number": 4.33, "oxygen_bond_angstrom": 1.762, "share_of_its_oxygens_on_Si": 0.0, "share_of_its_oxygens_on_Hf": 0.56}, "Y": {"effective_coordination_number": 4.69, "oxygen_bond_angstrom": 2.225, "share_of_its_oxygens_on_Si": 0.73, "share_of_its_oxygens_on_Hf": 0.18}}, "Si_O_Si_bridges": 46, "oxygens_on_one_Si": 5, "O_O_bonds": 0}, "structure_from_the_learned_potentials": {"cell_angstrom": [10.5, 10.5, 29.0], "elements": "Si Si Si Si O Si O O O O O O O O Si O Si O O O O Si Si O Si O Si Si O Si O Si O O Si O O Si Si O Si O O O Si O Si O O O O O O O O Si O O O Si O O O O O O Si O O O Si O O O O Hf Hf Hf O O Hf O Hf O Hf O O Hf O O Hf Hf O O Hf Hf O O Hf Hf O O O O Hf O O Hf O Hf O O Hf O O O O O O O Hf O O O O Hf Hf O O O O O Hf Hf O O O O O O O O Hf Hf O O O O O Y Tc O O Tc O O O Y", "tags": "10110101010010101001100110010000001010010001110011011111001011010101111012222222211112211112212111111122111221212121221211121121221112221212222211111111111111", "positions_angstrom": [[5.05, 0.952, 11.213], [0.029, 0.477, 6.35], [2.731, 0.102, 12.567], [1.313, 1.178, 10.0], [0.359, 4.674, 5.711], [8.404, 2.982, 11.584], [9.82, 3.483, 7.733], [8.842, 1.429, 11.798], [0.684, 6.24, 7.92], [6.562, 0.526, 11.449], [0.181, 1.954, 5.698], [3.672, 9.9, 8.002], [0.181, 7.551, 10.001], [10.15, 7.222, 5.722], [4.55, 3.787, 9.662], [7.643, 7.976, 5.8], [10.346, 6.153, 9.288], [6.54, 6.491, 7.598], [8.519, 3.264, 5.43], [4.468, 10.282, 10.28], [0.27, 8.232, 12.195], [5.299, 6.483, 8.61], [2.772, 0.63, 7.401], [7.102, 3.592, 12.269], [8.09, 0.068, 11.368], [7.267, 3.893, 7.652], [9.726, 9.904, 8.871], [2.91, 5.116, 11.682], [4.418, 3.445, 8.101], [9.18, 8.419, 6.226], [9.658, 9.838, 5.551], [4.358, 3.107, 6.531], [4.987, 6.878, 5.519], [2.139, 1.494, 8.629], [0.522, 3.817, 11.281], [1.559, 10.446, 6.558], [2.514, 9.006, 12.147], [0.732, 6.16, 6.29], [6.57, 6.749, 6.01], [5.089, 7.911, 9.348], [3.713, 6.039, 6.182], [9.44, 8.628, 7.845], [3.912, 6.239, 7.786], [4.987, 2.449, 10.489], [3.918, 9.086, 9.378], [2.211, 6.556, 11.517], [8.556, 4.02, 8.607], [9.779, 0.637, 7.795], [4.248, 0.745, 12.617], [8.21, 6.806, 11.911], [2.232, 6.563, 5.789], [0.479, 2.493, 10.338], [5.552, 5.215, 9.718], [8.442, 9.394, 12.406], [8.255, 3.209, 9.953], [9.15, 7.929, 12.525], [7.074, 5.351, 5.359], [8.817, 5.601, 8.93], [9.677, 3.809, 12.163], [9.993, 3.36, 6.122], [0.449, 4.99, 10.198], [2.157, 0.977, 11.332], [3.708, 4.437, 5.834], [0.518, 10.256, 9.794], [3.584, 1.677, 6.442], [1.776, 4.083, 12.269], [7.146, 3.866, 6.028], [3.186, 4.406, 10.209], [2.516, 8.423, 9.749], [8.453, 10.045, 9.86], [1.544, 7.966, 11.026], [5.812, 2.971, 5.797], [7.596, 5.567, 19.907], [0.683, 6.655, 23.588], [7.686, 6.655, 23.581], [4.186, 0.036, 22.11], [5.935, 2.701, 23.211], [7.685, 0.038, 22.112], [5.935, 4.171, 21.818], [9.438, 6.7, 21.625], [9.434, 2.7, 23.217], [5.893, 0.425, 18.006], [8.92, 7.643, 16.021], [4.286, 2.788, 19.622], [0.73, 9.399, 18.031], [5.936, 6.699, 21.625], [9.436, 4.172, 21.827], [4.24, 4.359, 18.26], [5.858, 8.476, 18.142], [4.098, 5.527, 19.946], [7.61, 9.524, 18.201], [7.686, 5.286, 22.108], [7.681, 3.848, 23.638], [0.839, 5.512, 19.97], [0.686, 5.288, 22.113], [7.535, 4.698, 17.998], [0.332, 4.032, 16.676], [9.489, 0.213, 17.998], [9.453, 1.485, 19.52], [4.157, 9.544, 18.408], [2.416, 0.312, 17.953], [5.8, 5.789, 18.061], [2.432, 1.452, 21.628], [2.434, 9.424, 21.827], [2.462, 1.635, 19.454], [4.514, 7.847, 16.128], [7.707, 8.106, 19.782], [0.683, 0.038, 22.114], [5.937, 1.448, 21.628], [5.928, 7.07, 19.587], [2.432, 6.702, 21.63], [4.298, 5.19, 12.459], [4.185, 5.287, 22.109], [5.793, 6.575, 14.138], [4.187, 6.653, 23.583], [4.234, 5.074, 16.021], [9.434, 9.423, 21.822], [4.186, 3.846, 23.636], [4.078, 0.289, 19.981], [5.936, 9.42, 21.821], [6.103, 1.848, 19.326], [7.685, 0.393, 19.959], [4.138, 8.111, 19.902], [0.685, 1.406, 23.588], [2.304, 5.612, 17.945], [9.443, 6.856, 19.568], [2.435, 2.7, 23.214], [8.003, 2.827, 19.04], [7.684, 9.097, 23.638], [0.682, 9.098, 23.639], [0.742, 0.367, 19.974], [9.578, 5.204, 18.388], [2.423, 6.98, 19.527], [2.434, 7.951, 23.215], [4.186, 9.095, 23.637], [0.685, 3.848, 23.641], [5.942, 3.319, 17.791], [7.685, 1.406, 23.587], [0.667, 8.072, 19.647], [4.184, 1.404, 23.582], [2.435, 4.173, 21.825], [9.435, 1.451, 21.631], [5.936, 7.949, 23.211], [9.434, 7.95, 23.211], [0.4, 8.677, 16.18], [8.039, 5.9, 16.464], [9.487, 7.663, 14.112], [2.493, 3.21, 18.036], [7.674, 9.065, 16.248], [1.274, 8.607, 14.162], [4.356, 6.534, 15.097], [9.338, 8.116, 17.989], [1.992, 0.106, 13.985], [0.909, 4.34, 18.188], [2.846, 6.881, 14.326], [0.509, 2.882, 19.334], [2.549, 8.329, 17.97], [6.418, 5.547, 12.08]]}, "structure_after_r2SCAN": {"cell_angstrom": [10.5, 10.5, 29.0], "elements": "Si Si Si Si O Si O O O O O O O O Si O Si O O O O Si Si O Si O Si Si O Si O Si O O Si O O Si Si O Si O O O Si O Si O O O O O O O O Si O O O Si O O O O O O Si O O O Si O O O O Hf Hf Hf O O Hf O Hf O Hf O O Hf O O Hf Hf O O Hf Hf O O Hf Hf O O O O Hf O O Hf O Hf O O Hf O O O O O O O Hf O O O O Hf Hf O O O O O Hf Hf O O O O O O O O Hf Hf O O O O O Y Tc O O Tc O O O Y", "tags": "10110101010010101001100110010000001010010001110011011111001011010101111012222222211112211112212111111122111221212121221211121121221112221212222211111111111111", "positions_angstrom": [[5.04, 0.969, 11.192], [0.029, 0.477, 6.35], [2.734, 0.16, 12.566], [1.303, 1.183, 9.988], [0.359, 4.674, 5.711], [8.408, 3.001, 11.588], [9.82, 3.483, 7.733], [8.831, 1.445, 11.816], [0.684, 6.24, 7.92], [6.554, 0.537, 11.41], [0.181, 1.954, 5.698], [3.672, 9.9, 8.002], [0.171, 7.542, 10.066], [10.15, 7.222, 5.722], [4.544, 3.81, 9.651], [7.643, 7.976, 5.8], [10.354, 6.157, 9.289], [6.54, 6.491, 7.598], [8.519, 3.264, 5.43], [4.44, 10.277, 10.299], [0.243, 8.144, 12.346], [5.299, 6.483, 8.61], [2.772, 0.63, 7.401], [7.105, 3.597, 12.29], [8.085, 0.094, 11.356], [7.267, 3.893, 7.652], [9.726, 9.904, 8.871], [2.912, 5.117, 11.683], [4.418, 3.445, 8.101], [9.18, 8.419, 6.226], [9.658, 9.838, 5.551], [4.358, 3.107, 6.531], [4.987, 6.878, 5.519], [2.139, 1.494, 8.629], [0.527, 3.816, 11.273], [1.559, 10.446, 6.558], [2.438, 9.053, 12.225], [0.732, 6.16, 6.29], [6.57, 6.749, 6.01], [5.08, 7.913, 9.351], [3.713, 6.039, 6.182], [9.44, 8.628, 7.845], [3.912, 6.239, 7.786], [4.958, 2.469, 10.496], [3.902, 9.081, 9.383], [2.205, 6.564, 11.623], [8.556, 4.02, 8.607], [9.779, 0.637, 7.795], [4.262, 0.759, 12.615], [8.18, 6.814, 12.33], [2.232, 6.563, 5.789], [0.463, 2.492, 10.338], [5.558, 5.219, 9.721], [8.43, 9.44, 12.421], [8.253, 3.218, 9.964], [9.13, 8.013, 12.748], [7.074, 5.351, 5.359], [8.817, 5.601, 8.93], [9.686, 3.822, 12.165], [9.993, 3.36, 6.122], [0.466, 4.997, 10.203], [2.164, 1.002, 11.32], [3.708, 4.437, 5.834], [0.514, 10.256, 9.806], [3.584, 1.677, 6.442], [1.792, 4.059, 12.257], [7.146, 3.866, 6.028], [3.184, 4.451, 10.195], [2.519, 8.418, 9.835], [8.458, 10.048, 9.869], [1.516, 7.947, 11.094], [5.812, 2.971, 5.797], [7.823, 6.241, 20.3], [0.849, 7.38, 24.01], [7.852, 7.379, 24.002], [4.352, 0.76, 22.532], [6.101, 3.425, 23.632], [7.851, 0.762, 22.534], [6.101, 4.896, 22.24], [9.603, 7.424, 22.047], [9.6, 3.424, 23.639], [6.076, 1.048, 18.432], [9.065, 8.224, 16.326], [4.479, 3.437, 20.055], [0.879, 9.924, 18.228], [6.102, 7.423, 22.047], [9.602, 4.896, 22.248], [4.439, 4.956, 18.68], [5.979, 9.088, 18.492], [4.209, 6.225, 20.317], [7.758, 10.148, 18.538], [7.852, 6.01, 22.529], [7.847, 4.572, 24.06], [0.964, 6.244, 20.418], [0.852, 6.012, 22.535], [7.683, 5.293, 18.42], [0.578, 4.578, 17.006], [9.689, 0.772, 18.419], [9.617, 2.082, 19.934], [4.31, 10.207, 18.816], [2.542, 0.941, 18.378], [5.975, 6.392, 18.501], [2.598, 2.176, 22.05], [2.6, 10.148, 22.248], [2.612, 2.275, 19.882], [4.807, 8.182, 16.282], [7.876, 8.772, 20.134], [0.849, 0.762, 22.535], [6.103, 2.173, 22.049], [6.077, 7.736, 19.978], [2.597, 7.427, 22.051], [4.301, 5.207, 12.453], [4.351, 6.011, 22.531], [5.711, 6.508, 14.342], [4.353, 7.377, 24.005], [4.249, 5.45, 16.553], [9.6, 10.147, 22.243], [4.352, 4.57, 24.058], [4.248, 0.978, 20.384], [6.102, 10.145, 22.243], [6.277, 2.471, 19.764], [7.857, 1.045, 20.373], [4.292, 8.808, 20.317], [0.85, 2.13, 24.01], [2.252, 6.306, 18.291], [9.614, 7.533, 19.976], [2.601, 3.424, 23.635], [8.189, 3.464, 19.464], [7.85, 9.821, 24.06], [0.848, 9.822, 24.06], [0.912, 1.131, 20.446], [9.8, 5.785, 18.745], [2.578, 7.669, 19.95], [2.6, 8.675, 23.636], [4.352, 9.819, 24.059], [0.851, 4.573, 24.062], [6.122, 3.92, 18.224], [7.851, 2.13, 24.009], [0.831, 8.785, 19.986], [4.35, 2.128, 24.004], [2.601, 4.897, 22.246], [9.6, 2.176, 22.053], [6.101, 8.673, 23.632], [9.6, 8.674, 23.633], [0.545, 9.118, 16.417], [8.242, 6.48, 16.918], [9.471, 8.064, 14.386], [2.63, 3.924, 18.564], [7.866, 9.682, 16.617], [1.289, 8.772, 14.239], [4.425, 6.792, 15.433], [9.533, 8.66, 18.32], [2.014, 0.233, 14.001], [0.996, 5.024, 18.554], [2.909, 7.124, 14.67], [0.596, 3.58, 19.667], [2.751, 8.923, 18.308], [6.397, 5.54, 12.148]]}, "run_times": ["melt and quench of 2 cells with the learned potential PET-MAD, 64 runs (158 atoms): 2,080 to 5,128 s each on 4 vCPUs (AMD EPYC, Intel Xeon).", "r²SCAN relaxation, 128 runs (158 atoms): 125 to 677 s each on 16 vCPUs (AMD EPYC, Intel Xeon).", "HSE06 single point, 3 runs (158 atoms): 720 to 1,061 s each on 16 vCPUs (AMD EPYC)."]}